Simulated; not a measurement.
{"formula": "La2Rh4SnGe3", "space_group": "P-4m2", "property": "relaxed structure and formation energy", "method": {"name": "r²SCAN", "program": "dft", "known_error": "On alloys and other crystals with few anions or none in our tests, it missed measured formation enthalpies by 0.05 eV per atom and volumes by 1.5% on average. Its competing phases and elements may have used any of our builds. Put on one zero, their energies agreed within 0.13 meV per atom in nine of ten, but about one magnetic run in fifty ended in another state."}, "notes": ["A learned potential took the relaxation's first steps, and DFT finished it. No distortion of lower symmetry was looked for, except any that an order of spins or orbitals brings, so the crystal may be unstable against one.", "The values with spin–orbit coupling rest on a further run, with no atom moved. All the others leave it out.", "The hull is built from a list of measured and predicted phases of these elements, in the same method. Most of those were relaxed by a learned potential and then loosely by DFT, which in a few left the potential's cell as it was.", "In our tests the cohesive energies of 22 transition metals missed by 0.4 eV per atom on average, and a compound carries its elements' errors in proportion.", "The states at the Fermi level are averaged over about 0.1 eV.", "A label such as Rh1 counts that element's sites, in the structure's order.", "The formation energy is relative to double hcp La, fcc Rh, grey Sn and diamond Ge.", "Our list of phases has no other structure of this formula, so none was compared.", "r²SCAN puts grey tin, the reference for Sn, about 0.1 eV per atom too far below white tin, the metal (against the real difference in Mehl et al., arXiv:2010.07168). So a metal's formation energy can be about 0.1 eV too high for each Sn atom, as our fit to measured intermetallics also finds, with a wide scatter. That changes its energy above the hull only where elemental Sn is a competing phase."], "structure": {"cell": {"a": 4.309, "c": 10.401}, "sites": [["La", "2g", 0, 0.5, 0.2469], ["Rh", "1a", 0, 0, 0], ["Rh", "1b", 0.5, 0.5, 0], ["Rh", "2g", 0, 0.5, 0.6409], ["Sn", "1c", 0.5, 0.5, 0.5], ["Ge", "1d", 0, 0, 0.5], ["Ge", "2g", 0, 0.5, 0.877]], "relaxed_in": "r²SCAN", "before_relaxation": {"source": "a calculated one from the Alexandria database", "space_group": "P-4m2", "cell": {"a": 4.337, "c": 10.448}, "sites": [["La", "2g", 0, 0.5, 0.2476], ["Rh", "1a", 0, 0, 0], ["Rh", "1b", 0.5, 0.5, 0], ["Rh", "2g", 0, 0.5, 0.6405], ["Sn", "1c", 0.5, 0.5, 0.5], ["Ge", "1d", 0, 0, 0.5], ["Ge", "2g", 0, 0.5, 0.8761]]}}, "values": {"formation_energy_eV_per_atom": -0.901, "energy_above_hull_meV_per_atom": 30, "cohesive_energy_eV_per_atom": 5.35, "band_gap_eV": 0.0, "states_at_fermi_level_per_eV_per_atom": 0.56, "unenhanced_sommerfeld_coefficient_mJ_per_K2_per_mol_of_atoms": 1.32, "density_g_per_cm3": 8.82, "volume_Å3_per_atom": 19.32, "magnetic_order": "none", "formation_energy_with_spin_orbit_eV_per_atom": -0.9, "band_gap_with_spin_orbit_eV": 0.0, "states_at_fermi_level_with_spin_orbit_per_eV_per_atom": 0.57, "dimensions_of_bonding": 3, "is_polar": false, "nearest_neighbours_Å": {"Rh–Ge": 2.46, "Rh–Sn": 2.61, "La–Rh": 3.26}, "neighbours": {"La": "8 Rh (4 at 3.26 and 4 at 3.35 Å), 6 Ge (4 at 3.31 and 2 at 3.40 Å) and 2 Sn at 3.40 Å [1 more Ge at 3.85 Å]", "Rh1 and Rh2": "4 Ge at 2.51 Å, 4 Rh at 3.05 Å and 4 La at 3.35 Å", "Rh3": "3 Ge (1 at 2.46 and 2 at 2.61 Å), 2 Sn at 2.61 Å and 4 La at 3.26 Å", "Sn": "4 Rh at 2.61 Å, 4 Ge at 3.05 Å and 4 La at 3.40 Å [distorted cuboctahedron]", "Ge1": "4 Rh at 2.61 Å, 4 Sn at 3.05 Å and 4 La at 3.40 Å [distorted cuboctahedron]", "Ge2": "5 Rh (1 at 2.46 and 4 at 2.51 Å) and 4 La at 3.31 Å [1 more La at 3.85 Å]"}, "shortest_distances_of_other_pairs_Å": {"Ge–Ge": 3.98}, "lowest_mixture_of_other_formulas": [{"formula": "LaRh2Ge2", "space_group": "I4/mmm", "share_of_atoms": 0.5, "formation_energy_eV_per_atom": -0.967, "structure_is_from": "the Materials Project"}, {"formula": "LaRh2SnGe", "space_group": "P4/nmm", "share_of_atoms": 0.5, "formation_energy_eV_per_atom": -0.895, "structure_is_by_analogy": true}], "energy_above_that_mixture_meV_per_atom": 30}, "notes_on_the_results": {"notes": ["No lower state came from starting with parallel or opposed spins."]}, "run_times": {"relaxation_and_ground_state": ["The learned potential PET-MAD, first guess at the structure, which DFT may not use (10 atoms): 11 s on 4 vCPUs (AMD EPYC).", "r²SCAN single point, 12 runs (10 atoms): from 11 s (192 k-points, light settings) to 39 s (192 k-points, spin-polarised, light settings) on 4 vCPUs (AMD EPYC), summing to 4.3 min.", "r²SCAN single point, 2 runs (20 atoms, spin-polarised, light settings): 16 s (98 k-points) and 27 s (128 k-points) on 16 vCPUs (AMD EPYC).", "r²SCAN relaxation (10 atoms, 196 k-points, 5 steps): 32 s on 4 vCPUs (AMD EPYC).", "r²SCAN single point with band energies (10 atoms, 256 k-points, bands at 115 k-points): 15 s on 16 vCPUs (AMD EPYC).", "r²SCAN single point with density of states (10 atoms, 147 k-points, 1,176-point k-mesh for the density of states): 13 s on 16 vCPUs (AMD EPYC).", "r²SCAN+SOC single point with density of states (10 atoms, 147 k-points, 1,176-point k-mesh for the density of states): 34 s on 16 vCPUs (AMD EPYC).", "Together these used 48 vCPU-minutes."]}}